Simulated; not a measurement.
{"formula": "SnS2", "space_group": "P6_3mc", "property": "infrared spectrum", "method": {"name": "r²SCAN+rVV10, from the harmonic vibrations at Γ and the Born charges, with the response to a field in r²SCAN", "program": "dft", "known_error": "In our tests of r²SCAN on 200 measured infrared and Raman lines of 41 crystals, half of the frequencies were within 1.6% and nine in ten within 7%, soft ones worst, but no intensity was compared with a measurement."}, "notes": ["By symmetry, the optical modes are 3E2, seen in Raman spectra alone; 2A1 + 2E1, seen in both Raman and infrared spectra; and 3B1, seen in neither.", "The lines are at their harmonic, transverse frequencies. Stability away from Γ wasn't calculated. Intensities are areas, averaged over directions and for a mole of the formula as it's written. A relative one has the largest as 100, and is null where symmetry forbids the line. Brackets give the direction of the field that is absorbed. Only the main shares of the kinetic energy are given. A line with no motion named may still stretch bonds.", "The values leave out spin–orbit coupling.", "The remaining notes are on the crystal's structure and ground state.", "The gap in r²SCAN+rVV10 is typically 20 to 30% too narrow, by our tests."], "values": {"infrared_active_lines": 4, "strongest_line_cm-1": 209, "its_intensity_km_per_mol": 976, "total_intensity_km_per_mol": 1183, "highest_polar_longitudinal_frequency_cm-1": 359, "lines": [{"frequency_cm-1": 27, "symmetry": "E2", "relative_intensity": null, "raman_active": true, "kinetic_energy": "Sn 68%, S 32%"}, {"frequency_cm-1": 46, "symmetry": "B1", "relative_intensity": null, "raman_active": false, "kinetic_energy": "Sn 66%, S 34%"}, {"frequency_cm-1": 199, "symmetry": "E2", "relative_intensity": null, "raman_active": true, "kinetic_energy": "S 99%"}, {"frequency_cm-1": 206, "symmetry": "E1 (⊥ c)", "relative_intensity": 14, "raman_active": true, "kinetic_energy": "S 96%"}, {"frequency_cm-1": 209, "symmetry": "E1 (⊥ c)", "relative_intensity": 100, "raman_active": true, "kinetic_energy": "S 69%, Sn 31%", "motion": "stretches Sn–S"}, {"frequency_cm-1": 215, "symmetry": "E2", "relative_intensity": null, "raman_active": true, "kinetic_energy": "S 69%, Sn 31%", "motion": "stretches Sn–S"}, {"frequency_cm-1": 313, "symmetry": "B1", "relative_intensity": null, "raman_active": false, "kinetic_energy": "S 100%"}, {"frequency_cm-1": 317, "symmetry": "A1 (∥ c)", "relative_intensity": 0, "raman_active": true, "kinetic_energy": "S 100%"}, {"frequency_cm-1": 344, "symmetry": "A1 (∥ c)", "relative_intensity": 7, "raman_active": true, "kinetic_energy": "S 65%, Sn 35%", "motion": "stretches Sn–S"}, {"frequency_cm-1": 362, "symmetry": "B1", "relative_intensity": null, "raman_active": false, "kinetic_energy": "S 66%, Sn 34%", "motion": "stretches Sn–S"}]}, "structure": {"cell": {"a": 3.661, "c": 11.942}, "sites": [["Sn", "2b", "1/3", "2/3", 0], ["S", "2a", 0, 0, 0.1227], ["S", "2b", "1/3", "2/3", 0.3774]], "relaxed_in": "r²SCAN+rVV10", "starting_structure": "a calculated one from the Materials Project"}, "ground_state": {"method": "r²SCAN+rVV10", "program": "dft", "energy_above_hull_meV_per_atom": 0, "magnetic_order": "none"}, "notes_on_the_results": {"notes": ["The Born charges, as means over directions and each element's atoms, are 3.83 for Sn and −1.92 for S."]}, "run_times": {"this_property": ["r²SCAN+rVV10 finite-difference Γ-point phonons with their ground state (6 atoms, 192 k-points): 71 s on 16 vCPUs (Intel Xeon).", "r²SCAN DFPT permittivity and Born charges with their ground state (6 atoms, 192 k-points, 256-point k-mesh for the field's response in a reduced basis): 2.5 min on 4 vCPUs (AMD EPYC).", "Together these used 29 vCPU-minutes."]}}